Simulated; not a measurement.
{"formula": "PtP2O6", "space_group": "Pmna", "property": "point defect", "of": {"defect": "S on O's site", "site": ["O", "8i", 0.114, 0.264, 0.8277]}, "method": {"name": "r²SCAN supercell at one k-point, searched from several starting structures in PBEsol, corrected for its size, and set against HSE06's band edges", "program": "VASP 6.6.1, with our DFT code for the band edges and the permittivity, and pydefect 0.10.1 for the correction", "known_error": "This sort of defect wasn't checked systematically, but donors' levels deeper than 0.1 eV were 0.4 eV from measured ones on average, and anion vacancies' 0.6 eV, and localised holes were up to 0.8 eV too deep; formation energies were 0.5 eV off for Schottky and Frenkel pairs, nearly all in halides, and a like calculation of neutral oxygen vacancies was 0.8 eV off."}, "notes": ["An electron that might trap itself beside it wasn't sought. Only the nearest neighbours are listed, so longer bonds may be left out. In such a compound of Pt, HSE06's gap may be too wide as well as too narrow, and the levels' depths err with it. The edges' error also passes into the formation energies of charged states, and of those with a shallow or localised carrier.", "The remaining notes are on the crystal's structure and ground state.", "In our tests on compounds of Rh, Ir, Pd, Pt or Au with oxygen or a halogen, the gap in r²SCAN was typically 30 to 50% narrower than HSE06's, which may itself be too wide.", "With spin–orbit coupling a gap in r²SCAN is usually too narrow, so it needn't be nearer the real one than the gap without."], "caution": "Some of these results are doubtful; see the notes after them.", "structure": {"cell": {"a": 12.47, "b": 4.584, "c": 4.286}, "sites": [["Pt", "2a", 0, 0, 0], ["P", "4f", 0.1723, 0.5, 0], ["O", "4g", 0.25, 0.3531, 0.25], ["O", "8i", 0.114, 0.264, 0.8277]], "relaxed_in": "r²SCAN", "starting_structure": "a guess, made by putting other elements into another crystal's structure, and relaxing or resizing it with learned potentials"}, "values": {"host_band_gap_eV": 4.39, "stable_charges": [1, 0], "transition_levels": [{"charges": "+1/0", "above_valence_band_eV": 0.51, "below_conduction_band_eV": 3.88, "kind": "hole localised at the defect"}], "formation_energy_with_fermi_level_at_valence_band_top_eV": {"+1": 1.46, "0": 1.97}, "formation_energy_with_fermi_level_in_mid_gap_eV": 1.97, "growth_for_these_energies": {"favours_the_defect": "most", "chemical_potentials_from_elements_at_0_K_eV": {"S": -0.86, "O": -1.32}, "in_equilibrium_with": ["solid P₂O₅ from the Materials Project", "solid PtS from the Materials Project"]}, "unpaired_electrons": {"+1": 1, "0": 0}, "capture_of_a_carrier": {"charge_before": 1, "captures": "electron", "zero_phonon_line_eV": 3.88, "relaxation_energy_eV": 0.53, "mean_phonon_energy_meV": 99, "huang_rhys_factor": 5.4, "classical_barrier_to_nonradiative_capture_eV": 5.28, "emission_peak_if_radiative_eV": 3.35, "emission_width_at_300_K_eV": 0.55}}, "ground_state": {"method": "r²SCAN", "program": "our DFT code", "energy_above_hull_meV_per_atom": 0, "magnetic_order": "none"}, "notes_on_the_results": {"notes": ["Charges from +2 to −2 were calculated, in a supercell of 90 atoms whose images lie 9.7 Å apart. There, at one mean-value k-point, away from Γ, VASP relaxed 15 defect structures with PBEsol, and then, with r²SCAN, the best at each charge that the defect held. A relaxation stops, often at its first step in the second functional, once it is predicted to gain under 4 meV more in the first or 8 meV in the second, and that gain is counted. One that runs out of steps may have up to 50 meV left. The size correction (after Kumagai and Oba) uses a static permittivity of 4.2 to 5.4 by axis. Of two sites it is on the one that is lowest at a charge of 0, by 1.08 eV in PBEsol. Its other charges were started only there, and on another site its levels may differ.", "Aligned by the mean electrostatic potential, HSE06's valence-band top lies 0.82 eV below r²SCAN's, and its conduction-band bottom 0.76 eV above r²SCAN's, whose gap is 2.81 eV with the supercell's settings. These values leave out spin–orbit coupling, which narrows the ground state's gap by 0.22 eV. Unless it is said below, a deep level stays put while those edges move, so its depth changes by that edge's shift.", "At the level (+1/0) the hole is localised on and around one Pt (one with 3 O and 1 S neighbours). Its energy is taken from the orbital that it empties, in the distorted cell with that orbital filled, since r²SCAN would spread it out, and moves with the valence-band top from r²SCAN to HSE06.", "At a charge of 0, it has 1 P at 1.98 Å and 1 Pt at 2.19 Å, where O had 1 P at 1.50 Å and 1 Pt at 2.01 Å, and lies 0.5 Å off the site. At a charge of +1 the defect has the localised hole. 51% of its orbital is on one Pt, with 28% on one S nearby. The Pt's 3 bonds to O, of 2.01 to 2.06 Å, shorten by 0.03 Å, and its bond to S, of 2.19 Å, shortens by 0.05 Å.", "At a charge of +1 the defect can capture an electron from the conduction-band bottom, which frees 3.88 eV. The atoms then move, by 1.5 amu^½ Å in mass-weighted distance, and give 0.53 eV to phonons, so the emission peaks at 3.35 eV. Of that relaxation, 0.20 eV is the correction for the cell's size, mostly for the ions' polarisation beyond it. The motion and its forces are only those within the cell. By the forces that set off that motion, the phonons' mean energy is 99 meV, and so the Huang–Rhys factor is 5.4. That makes the band 0.54 eV wide at half its height in the cold, and 0.55 eV at 300 K. The two states' parabolas cross 5.3 eV up, which is the classical barrier to capture without light. Any error in HSE06's gap passes into these energies. Stiff modes rule the phonons' mean energy, so the Huang–Rhys factor is a lower bound. The electron is taken from its band's edge, though by this method it first traps itself in this crystal, by 1.07 eV, which would lower the zero-phonon line by as much. In our tests in GaN, this method's emission peaks were 0.15 to 0.9 eV too low.", "By this method a hole also traps itself in the perfect crystal, by 0.35 eV, so no more than the rest of its depth binds it to the defect.", "O₂ is taken as no richer than at 1000 K and 1 bar, and all else is at 0 K. The supercell's shape and volume were held, and the strain around this S reaches its images, so the formation energies may be too high or too low."]}, "run_times": {"this_property": ["Our DFT code, r²SCAN single point (18 atoms, 40 k-points): 14 s on 4 vCPUs (Intel Xeon).", "Our DFT code, HSE06 single point with band energies (18 atoms, 36 k-points, bands at 6 k-points): 83 s on 16 vCPUs (AMD EPYC).", "Our DFT code, r²SCAN single point with band energies (18 atoms, 96 k-points, bands at 4 k-points): 17 s on 4 vCPUs (Intel Xeon).", "Our DFT code, r²SCAN DFPT Γ-point phonons, permittivity and Born charges with their ground state (18 atoms, 40 k-points, further k-points of its own for the field's response): 38 s on 16 vCPUs (AMD EPYC).", "pydefect, finite-size charge corrections, 15 runs: 2 to 6 s each on 4 vCPUs (AMD EPYC), summing to 47 s.", "Its runs, timed or not, include those on the perfect crystal, and any on an element, but not those behind its hull of competing phases."]}}